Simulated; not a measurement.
{"formula": "CsAgGeF6", "space_group": "P312", "property": "orbital make-up of the electronic states", "method": {"name": "r²SCAN, with Löwdin's projections of the states", "program": "our DFT code", "known_error": "In our tests on 61 crystals, our DFT code and VASP agreed within 0.05 eV on a centre and 1 point on a share nine times in ten, but another choice of orbitals often changes a share by 10 to 60% of itself, and typically moves a centre by 0.1 eV, or by 0.3 for an early metal's d and 0.7 for a metal's p."}, "notes": ["Our DFT code projects the states on free atoms' orbitals, made orthogonal by Löwdin's method, and our own script averages over energy, so counts and shares are approximate.", "A shell's centre is the mean energy of the middle 80% of its filled states, over all its element's atoms, and its marks are the means around their 10% and 90% points. Its count includes its share of the bonds, so a formally empty shell has one too.", "What a shell has below the lowest energy that is counted, as in the 2s bands of N, O and F, is left out, so its count can be short.", "Energies are from the valence-band top, and states are counted down to −12 eV, or −17 for Cs 5p and Ge 4s. A shell may have gaps between its marks, so its centre is a mean and needn't be a level. Weight in a distant band can pull a mark far out, and the centre too.", "The shares of the highest filled and the lowest empty state are means over any states that are degenerate with them. Those within 0.3 eV can differ, since a flatter band nearby can outweigh that state.", "The empty d shell of Cs isn't projected on, so the other atoms' shares take in part of that weight.", "These states are calculated without spin–orbit coupling, which would split Cs 5p.", "The remaining notes are on the crystal's structure and ground state.", "r²SCAN puts Cu's and Ag's filled d levels too high, so such a compound's gap is typically 1 to 2 eV too narrow, and can close."], "caution": "Some of these results are doubtful; see the notes after them.", "structure": {"cell": {"a": 5.898, "c": 5.989}, "sites": [["Cs", "1a", 0, 0, 0], ["Ag", "1d", "1/3", "2/3", 0.5], ["Ge", "1f", "2/3", "1/3", 0.5], ["F", "6l", 0.4197, 0.0793, 0.6738]], "relaxed_in": "r²SCAN", "starting_structure": "a calculated one from the Alexandria database"}, "values": {"filled_shells": {"Cs 5p": {"electrons_per_atom": 6.0, "centre_eV": -6.14, "lower_mark_eV": -6.5, "upper_mark_eV": -4.8}, "Ag 4d": {"electrons_per_atom": 10.0, "centre_eV": -0.51, "lower_mark_eV": -2.0, "upper_mark_eV": 0.0}, "Ge 4s": {"electrons_per_atom": 0.5, "centre_eV": -8.56, "lower_mark_eV": -8.6, "upper_mark_eV": -8.3}, "Ge 4p": {"electrons_per_atom": 0.7, "centre_eV": -5.68, "lower_mark_eV": -6.3, "upper_mark_eV": -4.9}, "F 2p": {"electrons_per_atom": 5.6, "centre_eV": -3.78, "lower_mark_eV": -6.1, "upper_mark_eV": -2.6}}, "shares_within_0.3_eV_of_the_valence_band_top_percent": {"Ag 4d": 83, "F 2p": 15, "the rest": 1}, "shares_within_0.3_eV_of_the_conduction_band_bottom_percent": {"F 2p": 7, "Ge 4s": 7, "the rest": 86}, "shares_of_the_highest_filled_state_percent": {"Ag 4d": 82, "F 2p": 18, "the rest": 1}, "shares_of_the_lowest_empty_state_percent": {"Ge 4s": 6, "F 2p": 6, "Ag 4d": 1, "the rest": 88}}, "ground_state": {"method": "r²SCAN", "program": "our DFT code", "energy_above_hull_meV_per_atom": 23, "magnetic_order": "none"}, "notes_on_the_results": {"notes": ["The highest energy at which Cs 5p holds most of the states is −5.94 eV, and the next band begins 0.05 eV above that.", "The rest of the states lies in shells that aren't named, such as most elements' outer s, or in no orbital, as between the atoms. At the conduction-band bottom it is so large that the named shells are a poor description. Most metals' empty p shells aren't projected on, so their neighbours' counts and shares take in part of that weight."]}, "run_times": {"this_property": ["Our DFT code, r²SCAN single point with density of states (9 atoms, 5×5×5 k-mesh, 1,210-point k-mesh for the density of states): 24 s on 16 vCPUs (Intel Xeon)."]}}